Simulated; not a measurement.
{"formula": "PbSe2", "space_group": "I4/mcm", "property": "electronic permittivity and Born charges", "method": {"name": "HSE06 perturbation theory, with the ions held, on the structure from r²SCAN+rVV10", "program": "dft", "known_error": "In our tests of HSE06 on 19 crystals without moments, the electronic permittivity was typically 2% from the measured one, and at worst 35% too low."}, "notes": ["HSE06, or a U, can also open a gap in a crystal that is really a metal, and an insulator's response then doesn't apply to it.", "The indices and the reflectance, at normal incidence, hold well below the gap and above the vibrations, and the polarisability is by Clausius and Mossotti's relation. A single permittivity is a mean over directions, and the single index and the reflectance follow from the mean electronic permittivity. The principal indices are listed lowest first, and the birefringence is their spread.", "Tensors have x along a and y in the plane of a and b, and a Born tensor is that of the atom at its site's listed position, with a row for each direction of the field.", "The structure's stability wasn't tested in HSE06."], "caution": "Some of these results are doubtful; see the notes after them.", "values": {"electronic_permittivity": 14.3, "refractive_index": 3.78, "principal_refractive_indices": [3.543, 3.899, 3.899], "birefringence": 0.356, "reflectance_below_the_gap": 0.339, "electronic_polarisability_Å3_per_formula_unit": 15.6, "electronic_permittivity_tensor": [[15.2, 0, 0], [0, 15.2, 0], [0, 0, 12.6]], "born_charges_e": [{"site": "Pb", "mean": 4.78, "tensor": [[4.72, 0, 0], [0, 4.72, 0], [0, 0, 4.9]]}, {"site": "Se", "mean": -2.39, "tensor": [[-2.36, 1.31, 0], [1.31, -2.36, 0], [0, 0, -2.45]]}]}, "structure": {"cell": {"a": 6.445, "c": 7.728}, "sites": [["Pb", "4a", 0, 0, 0.25], ["Se", "8h", 0.1303, 0.6303, 0]], "relaxed_in": "r²SCAN+rVV10", "starting_structure": "a calculated one from the Materials Project"}, "ground_state": {"method": "r²SCAN+rVV10", "program": "dft", "energy_above_hull_meV_per_atom": 31, "magnetic_order": "none"}, "notes_on_the_results": {"notes": ["The crystal has no gap in r²SCAN+rVV10, and a separate run found one of 0.13 eV in HSE06. Band gap in HSE06, with spin–orbit coupling: none, or under 0.05 eV, against 0.13 eV without it.", "Where the gap without exact exchange is narrow or closed, as it is here, HSE06's electronic permittivity can be far off. In our test on PbS, as HSE06 relaxed it, it was 24% too low.", "The remaining notes are on the crystal's structure and ground state.", "The ground state's bands, in r²SCAN+rVV10, touch or overlap only slightly, and that functional can close a real gap."]}, "run_times": {"this_property": ["HSE06 single point (6 atoms, 75 k-points): 17 s on 16 vCPUs (AMD EPYC).", "HSE06 DFPT permittivity and Born charges with their ground state, 2 runs (6 atoms): 16 min (75 k-points) and 24 min (6×6×6 k-mesh, 10×10×10 k-mesh for the field's response in a reduced basis, 2×2×2 k-mesh for the exact exchange in that response) on 16 vCPUs (AMD EPYC).", "Together these used 11 vCPU-hours."]}}